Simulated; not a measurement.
{"formula": "Sc2IrPt3Si4", "space_group": "P-4m2", "property": "electric field gradients and quadrupole couplings", "method": {"name": "r²SCAN", "program": "dft", "known_error": "These runs use's own PAW data, which differ from the ground state's."}, "notes": ["The gradients are for atoms at rest. Vzz is the tensor's principal value of largest size. A coupling is the size of eQVzz/h, for the isotope's tabulated quadrupole moment Q (Stone, IAEA, INDC(NDS)-0833, 2021). A site's number counts its element's sites in the structure's order.", "Spin–orbit coupling is left out, which can move the gradients at and beside Ir and Pt. In our tests it moved some heavy elements' by next to nothing, and Bi's in Bi₂Se₃ by over half."], "caution": "Some of these results are doubtful; see the notes after them.", "structure": {"cell": {"a": 3.949, "c": 10.285}, "sites": [["Sc", "2g", 0, 0.5, 0.2388], ["Ir", "1a", 0, 0, 0], ["Pt", "1b", 0.5, 0.5, 0], ["Pt", "2g", 0, 0.5, 0.6355], ["Si", "1c", 0.5, 0.5, 0.5], ["Si", "1d", 0, 0, 0.5], ["Si", "2g", 0, 0.5, 0.8628]], "relaxed_in": "r²SCAN", "starting_structure": "a calculated one from the Alexandria database"}, "values": {"sites": {"Sc": {"Vzz_1e21_V_per_m2": 1.86, "asymmetry": 0.18, "isotope": "45Sc", "quadrupole_coupling_size_MHz": 9.88, "highest_NQR_line_MHz": 2.11}, "Ir": {"Vzz_1e21_V_per_m2": -8.58, "asymmetry": 0.0, "Vzz_axis": "along c", "isotope": "191Ir", "quadrupole_coupling_size_MHz": 169, "highest_NQR_line_MHz": 84.6}, "Pt1": {"Vzz_1e21_V_per_m2": null}, "Pt2": {"Vzz_1e21_V_per_m2": -9.01, "asymmetry": 0.01}, "Si1": {"Vzz_1e21_V_per_m2": -1.89, "asymmetry": 0.0}, "Si2": {"Vzz_1e21_V_per_m2": -1.94, "asymmetry": 0.0}, "Si3": {"Vzz_1e21_V_per_m2": -1.99, "asymmetry": 0.78}}}, "ground_state": {"method": "r²SCAN", "program": "dft", "energy_above_hull_meV_per_atom": 33, "magnetic_order": "none"}, "notes_on_the_results": {"notes": ["In 10²¹ V/m², Vzz comes out as +0.45 (asymmetry 0.00) at Pt1. That isn't given as a value, since it changes much with the k-points.", "By Löwdin's projections in the DFT code, Ir's d orbitals hold 8.12 electrons, and dxy + dx²−y² − (dxz + dyz)/2 − dz² is −0.13, with z along the axis of Vzz. These counts move charge from anions to cations, so they compare only between sites with like neighbours, and to about 0.03 electron. A positive imbalance makes Vzz more positive, but uneven p orbitals, which aren't counted, often outweigh it.", "The gradient at Pt2 is what is left of large parts that cancel.", "The gradient at Ir is less sure than the known error says.", "At Sc, Pt2, Si1, Si2 and Si3, a coarser mesh of k-points may change the gradient by up to a quarter, or by 0.04 × 10²¹ V/m² where it is small.", "We haven't compared a gradient at Pt2 with measurement, so the known error doesn't cover it."]}, "run_times": {"this_property": ["r²SCAN single point with electric field gradients (10 atoms, 2,420 k-points): 2.3 min on 4 vCPUs (Intel Xeon).", "r²SCAN single point with electric field gradients on a coarser k-mesh as a check (10 atoms, 1,152 k-points): 70 s on 4 vCPUs (Intel Xeon).", "r²SCAN single point (10 atoms, 588 k-points): 37 s on 4 vCPUs (Intel Xeon).", "Together these used 16 vCPU-minutes."]}}